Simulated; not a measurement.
{"property": "formation energy and charge levels of a defect in a 2D semiconductor or insulator", "host": "monolayer HfS₂ (1T)", "formula": "HfS2", "defect": "an interstitial of W inside the layer", "symbol": "W_i", "series": ["Interstitials in monolayer HfS₂, with what is put in changing", "Monolayers with W as an interstitial, with the host changing"], "method": "Plane-wave PAW DFT in our DFT code, on a free-standing monolayer that repeats only in its plane, with no symmetry and no vibrations. r²SCAN+rVV10 made 92 rough relaxations in a cell of 36 sites at one k-point, from different sites, remade bonds, random moves and net spins, and from the lowest neutral shapes among 120 relaxations in a learned potential. The search had no starts from the learned potential PET-MAD. In 3,051 other cases its starts gave a neutral form over 0.1 eV (4% of a typical gap) below the other first starts' in 1.0%, and such a form of another defect in 2.4%. That test covered only neutral states. r²SCAN+rVV10 relaxed the lowest few at each charge in the main cell of 108 sites at Γ, and HSE06, which has no dispersion here, relaxed the lowest few of those, and each charge's shape at the next. r²SCAN+rVV10 also tried HSE06's lowest. rev-vdW-DF2 relaxed only r²SCAN+rVV10's lowest, or failing that HSE06's. Each of these three functionals has its own lattice, which is held. Forces were brought under 0.025 eV/Å. The charges from −2 to +2 were tried. The screened hybrid is a single point on HSE06's structure. It is r²SCAN with a share of exact exchange that follows the sheet's calculated screening, from 10% at short range to 100% at long range. Spin–orbit coupling is only in the values that name it, which are single points with any moment along the normal. Each listed charge's lowest state in the main cell was tested by our DFT code's search for lower electronic states. A charged cell is corrected to a lone defect by our own form of the dielectric-slab correction (after Komsa and others, Phys. Rev. X 4, 031044), with r²SCAN+rVV10's static polarisabilities and the far atoms' potentials.", "lab_check_and_known_error": "This kind missed its lab check for levels, sites and ionisation energies, and passed it for the type of doping. The levels were measured by tunnelling in Mo and W dichalcogenides on substrates, while these sheets are free, and are themselves uncertain by 0.1 to 0.35 eV. With spin–orbit shifts added, HSE06's one-electron levels missed 21 measured depths by 0.30 eV on average (14% of the gap, against a mark of 10%), mostly by being shallower, and ordered 87% of clearly different pairs rightly. Its charge transition levels missed 12 by 0.29 eV (15%), the screened hybrid's by 0.27 (14%), and both ordered only 55% rightly. HSE06 had the measured type of doping in 24 of 26 cases, and the site, shape or spin in 10 of 14, some of them measured on thicker crystals, and two hosts' ionisation energies missed by 3% on average. Before doubtful measurements were set aside those were 25 of 29, 10 of 15 and, for three hosts, 6%. No formation energy was checked against a measurement. In r²SCAN+rVV10, and mostly in Mo and W dichalcogenides, a cell about twice as large moved formation energies and levels by 0.02 eV on average (under 1% of the mean energy or gap), though a shallow carrier's can move by 0.2. In that functional VASP repeated 49 formation energies to 0.02 eV on average (0.7% of their mean size), and 99 levels to under 0.01 eV (0.3% of the gap). In 59 cases from across this kind, a search with three times the starts found an HSE06 state that was over 0.1 eV lower (4% of a typical gap) at 10 of 195 charges, by up to 0.85 eV, though at none in a Mo or W dichalcogenide.", "definitions": "A defect counts as named while its guests stay near their sites and no other atom leaves its own by most of a bond. Other defects of the same atoms, such as swaps, weren't searched in full. Charge transition levels are thermodynamic, between the lowest shapes and spins found at each charge, and include the weakly screened energy of charging a sheet in vacuum. Of the band gaps, only the screened hybrid's and G₀W₀'s have that energy too, so a level just beyond another method's edge (a negative depth) can be inside a free sheet's gap. The screened hybrid's depths can be a few tenths of an eV too large, as its gap is mostly wider than G₀W₀'s and lacks spin–orbit coupling. A substrate or a dielectric would narrow the gap, and make donors and acceptors shallower. A carrier spreads over the cell if its mean weight on the outer half of the atoms is over 60% of that on all. A charge that is only such a carrier isn't counted, and a method that doesn't hold a charge has no value for its levels. A defect that is positive at mid-gap acts as a donor, and one that is negative as an acceptor, while a neutral one may still be a deep trap. There two charges are given where a level lies within 0.1 eV, and a neutral defect's spread carrier counts as given up. The screening length is 2π times the in-plane polarisability. One-electron levels are Kohn–Sham eigenvalues above that method's valence band, aligned by the far atoms with no charge correction. They're among the ten bands on either side of the last filled one, less those that spread over the cell. Without spin or spin–orbit coupling each holds two electrons. HSE06's solid reservoirs have r²SCAN+rVV10's cells, which are scaled to its own minimum unless they hold layers, chains or molecules. In a limit that is rich in one of the host's elements, the monolayer sets the other's, and no further compound is considered. A method in which the monolayer is unstable against its elements has no such limits. Heights count from the bent sheet, and nearest atoms are in Å from the defect's middle, with z along the normal. Moments are Hirshfeld's. A small v is a vacancy.", "notes": ["In HSE06 and r²SCAN+rVV10 neutral W_i is metastable, since the same atoms are lower as another defect, which is described at the end. No barrier between them was calculated, and no other neutral value is of that form.", "The charge +3 wasn't tried, and may be stable too.", "In the screened hybrid the charge -2 is stable over less than 0.15 eV, which is within the method's error."], "host_values": {"lattice_constants_Å": {"HSE06": [3.649], "r²SCAN+rVV10": [3.633], "rev-vdW-DF2": [3.629]}, "bonds_in_HSE06_Å": {"Hf–S": [2.55]}, "band_gap_eV": {"HSE06": 2.18, "screened hybrid": 3.05, "r²SCAN+rVV10": 1.63, "rev-vdW-DF2": 1.22, "r²SCAN+rVV10 with spin–orbit coupling": 1.56, "G₀W₀ from r²SCAN, on HSE06's structure": 3.04}, "valence_band_from_the_vacuum_eV": {"HSE06": -7.06, "screened hybrid": -7.5, "r²SCAN+rVV10": -6.71, "rev-vdW-DF2": -6.52, "r²SCAN+rVV10 with spin–orbit coupling": -6.64}, "static_screening_length_in_r²SCAN+rVV10_Å": 101.8, "carriers_trapped_by_the_perfect_sheet": {"about": "In the same cells and methods, the sheet with no defect was searched for a pair of holes or of electrons that traps itself, from joined atoms and broken bonds, and in HSE06 for a single carrier, from a few distortions. A positive depth means that they are lower trapped than in the band, and a negative one that the state is metastable. No barrier to trapping was calculated, and none of this was checked against a measurement.", "states": [{"carriers": "two holes", "structure_in_HSE06": "Of the host's atoms, these have drawn together: S–S from 3.65 to 2.09 Å. Of the host's atoms, these have drawn apart: Hf–S from 2.55 to 3.66 Å (×2). The sheet bends by 0.2 Å across the cell.", "transition": "(+2/0)", "above_the_valence_band_eV": {"HSE06": -0.27, "screened hybrid": 0.06, "r²SCAN+rVV10": -0.7}}]}, "formation_energy_eV_per_formula_unit": {"HSE06": -5.32, "r²SCAN+rVV10": -5.21, "rev-vdW-DF2": -4.72}}, "formation_energy_when_neutral_eV": {"caution": "Some of these results are doubtful; see the notes after them.", "from bcc W": {"HSE06": 4.12, "r²SCAN+rVV10": 4.28, "rev-vdW-DF2": 3.76}, "notes_on_the_results": {"caution": ["The defect overlaps its images, so this value depends on the cell's size. In r²SCAN+rVV10 it moves by +0.12 eV from Γ to the zone's boundary. At the charge 0 the same atoms were 0.3 eV lower as another defect, in HSE06, which isn't counted."]}}, "energy_released_as_the_free_neutral_atom_joins_the_sheet_eV": {"HSE06": 3.54, "r²SCAN+rVV10": 4.08, "rev-vdW-DF2": 4.98}, "charge_with_the_Fermi_level_at_mid_gap": {"HSE06": "+1", "screened hybrid": "+1", "r²SCAN+rVV10": "+1", "rev-vdW-DF2": "+1 or 0"}, "charges_stable_within_the_gap": {"HSE06": [2, 1, 0], "screened hybrid": [2, 1, 0, -1, -2]}, "charge_transition_levels": [{"transition": "(+2/+1)", "from_the_vacuum_eV": {"HSE06": -6.14, "screened hybrid": -6.16, "r²SCAN+rVV10": -6.17, "rev-vdW-DF2": -6.28, "r²SCAN+rVV10 with spin–orbit coupling": -6.16}, "above_the_valence_band_eV": {"HSE06": 0.92, "screened hybrid": 1.33, "r²SCAN+rVV10": 0.54, "rev-vdW-DF2": 0.24, "r²SCAN+rVV10 with spin–orbit coupling": 0.48}, "below_the_conduction_band_eV": {"HSE06": 1.27, "screened hybrid": 1.72, "r²SCAN+rVV10": 1.08, "rev-vdW-DF2": 0.99, "r²SCAN+rVV10 with spin–orbit coupling": 1.08}}, {"transition": "(+1/0)", "caution": "Some of these results are doubtful; see the notes after them.", "from_the_vacuum_eV": {"HSE06": -5.63, "screened hybrid": -5.64, "r²SCAN+rVV10": -5.66, "rev-vdW-DF2": -5.81, "r²SCAN+rVV10 with spin–orbit coupling": -5.65}, "above_the_valence_band_eV": {"HSE06": 1.43, "screened hybrid": 1.85, "r²SCAN+rVV10": 1.05, "rev-vdW-DF2": 0.71, "r²SCAN+rVV10 with spin–orbit coupling": 0.99}, "below_the_conduction_band_eV": {"HSE06": 0.76, "screened hybrid": 1.2, "r²SCAN+rVV10": 0.58, "rev-vdW-DF2": 0.52, "r²SCAN+rVV10 with spin–orbit coupling": 0.58}, "notes_on_the_results": {"caution": ["At the charge 0 the same atoms were 0.3 eV lower as another defect, in HSE06, which isn't counted."]}}, {"transition": "(0/-1)", "caution": "Some of these results are doubtful; see the notes after them.", "from_the_vacuum_eV": {"HSE06": -4.75, "screened hybrid": -4.83, "r²SCAN+rVV10": -4.83, "r²SCAN+rVV10 with spin–orbit coupling": -4.83}, "above_the_valence_band_eV": {"HSE06": 2.31, "screened hybrid": 2.67, "r²SCAN+rVV10": 1.87, "r²SCAN+rVV10 with spin–orbit coupling": 1.81}, "below_the_conduction_band_eV": {"HSE06": -0.13, "screened hybrid": 0.39, "r²SCAN+rVV10": -0.25, "r²SCAN+rVV10 with spin–orbit coupling": -0.25}, "notes_on_the_results": {"caution": ["At the charge 0 the same atoms were 0.3 eV lower as another defect, in HSE06, which isn't counted."]}}, {"transition": "(-1/-2)", "from_the_vacuum_eV": {"HSE06": -4.44, "screened hybrid": -4.47, "r²SCAN+rVV10": -4.51, "r²SCAN+rVV10 with spin–orbit coupling": -4.5}, "above_the_valence_band_eV": {"HSE06": 2.62, "screened hybrid": 3.02, "r²SCAN+rVV10": 2.2, "r²SCAN+rVV10 with spin–orbit coupling": 2.14}, "below_the_conduction_band_eV": {"HSE06": -0.44, "screened hybrid": 0.03, "r²SCAN+rVV10": -0.58, "r²SCAN+rVV10 with spin–orbit coupling": -0.58}}], "agreement_of_the_methods": "HSE06, r²SCAN+rVV10 and rev-vdW-DF2 agree on the sign of the formation energy from the elements, and span 0.52 eV, or 12% of the largest. HSE06, screened hybrid, r²SCAN+rVV10 and rev-vdW-DF2 agree on its charge at mid-gap, though a level lies close to there. From the vacuum, the 4 functionals' (+2/+1) levels span 0.14 eV, or 6% of HSE06's gap. From the vacuum, the 4 functionals' (+1/0) levels span 0.18 eV, or 8% of HSE06's gap. From the vacuum, the 3 functionals' (0/-1) levels span 0.08 eV, or 4% of HSE06's gap. From the vacuum, the 3 functionals' (-1/-2) levels span 0.07 eV, or 3% of HSE06's gap.", "states": [{"charge": 2, "method": "HSE06", "net_spin_μB": 2, "structure": "One Hf lies 1.27 Å along the normal and 0.48 Å sideways from a site of Hf, with 4 S at 2.43 (×2) and 2.46 (×2) Å, 1 W at 2.72 Å and 4 Hf at 3.54 (×2) and 3.98 (×2) Å. From it, that site's other neighbours are 2 S at 4.06 Å. One W lies 0.96 Å along the normal and 0.98 Å sideways from a site of Hf, with 5 S at 2.34 (×2), 2.41, 2.49 and 2.76 Å and 5 Hf at 2.72, 3.10 (×2) and 4.01 (×2) Å. Of the host's atoms, these have drawn apart: Hf–S from 2.55 to 3.03 Å. The sheet bends by 0.3 Å across the cell.", "largest_moments_μB": ["W 0.97", "S 0.13", "S 0.13", "S 0.11", "Hf 0.09", "Hf 0.09", "Hf 0.07"], "Bader_charges_e": ["Hf +2.01", "W +1.14"], "one_electron_levels_in_the_gap_eV": {"HSE06": ["0.62: up, filled, 48% on S, 35% on W, 17% on Hf", "0.92: up, filled, 50% on S, 30% on W, 21% on Hf", "0.03: down, filled, 44% on W, 29% on S, 28% on Hf", "1.94: down, empty, 40% on S, 37% on Hf, 24% on W", "2.08: down, empty, 41% on S, 40% on Hf, 19% on W"], "r²SCAN+rVV10 with spin–orbit coupling": ["0.56: filled", "0.75: filled", "1.29: empty", "1.38: empty"]}, "charge_correction_eV": 2.0, "nearest_atoms": ["Hf -0.56 0.32 1.44", "W 0.70 -0.41 -0.86", "S -1.46 0.84 -0.79", "S 1.93 1.46 -1.57", "S -0.30 -2.40 -1.57", "S 1.57 -0.91 1.33", "S -0.06 2.64 1.96", "S -2.32 -1.27 1.96", "S 3.03 -1.75 -1.47", "Hf 1.59 -3.25 -0.02", "Hf 3.61 0.25 -0.02", "Hf -1.91 3.38 0.25", "Hf -3.88 -0.04 0.25", "S -3.69 2.13 1.58", "Hf 1.73 3.33 0.18", "Hf -2.02 -3.16 0.18"], "next_states_found": [{"higher_by_eV": {"HSE06": 0.06}, "net_spin_μB": 0, "structure": "One Hf lies 1.34 Å along the normal and 0.56 Å sideways from a site of Hf, with 4 S at 2.42 (×3) and 2.45 Å, 1 W at 2.80 Å and 4 Hf at 3.49 (×2) and 4.07 (×2) Å. From it, that site's other neighbours are 2 S at 4.09 Å. One W lies 0.88 Å along the normal and 1.07 Å sideways from a site of Hf, with 5 S at 2.33 (×2), 2.35, 2.52 and 2.68 Å and 3 Hf at 2.80 and 2.99 (×2) Å. The sheet bends by 0.2 Å across the cell."}]}, {"charge": 1, "method": "HSE06", "net_spin_μB": 1, "structure": "One Hf lies 1.31 Å along the normal and 0.40 Å sideways from a site of Hf, with 4 S at 2.43 (×2) and 2.46 (×2) Å, 1 W at 2.72 Å and 4 Hf at 3.57 (×2) and 3.97 (×2) Å. From it, that site's other neighbours are 2 S at 4.06 Å. One W lies 0.91 Å along the normal and 1.10 Å sideways from a site of Hf, with 5 S at 2.37 (×2), 2.45, 2.54 and 2.72 Å and 5 Hf at 2.72, 2.95 (×2) and 4.01 (×2) Å. The sheet bends by 0.2 Å across the cell.", "largest_moments_μB": ["W 0.47", "Hf 0.10", "S 0.07", "S 0.07", "S 0.05"], "Bader_charges_e": ["Hf +1.99", "W +0.95"], "one_electron_levels_in_the_gap_eV": {"HSE06": ["0.83: up, filled, 43% on S, 34% on W, 24% on Hf", "0.97: up, filled, 46% on S, 31% on W, 24% on Hf", "0.11: down, filled, 44% on W, 29% on S, 27% on Hf", "0.98: down, filled, 42% on S, 31% on W, 27% on Hf", "2.05: down, empty, 41% on S, 40% on Hf, 19% on W"], "r²SCAN+rVV10 with spin–orbit coupling": ["0.70: filled", "0.75: filled", "0.85: filled", "1.38: empty"]}, "charge_correction_eV": 0.54, "nearest_atoms": ["Hf -0.55 0.32 1.44", "W 0.75 -0.43 -0.83", "S -1.45 0.84 -0.79", "S 1.91 1.50 -1.57", "S -0.34 -2.40 -1.57", "S -0.10 2.66 1.94", "S -2.35 -1.24 1.94", "S 1.59 -0.92 1.41", "S 3.05 -1.76 -1.41", "Hf 1.48 -3.15 0.03", "Hf 3.47 0.30 0.03", "Hf -1.94 3.38 0.23", "Hf -3.89 -0.01 0.23", "S -3.75 2.16 1.55", "Hf 1.69 3.34 0.15", "Hf -2.04 -3.13 0.15"], "next_states_found": [{"higher_by_eV": {"HSE06": 0.12}, "net_spin_μB": 1, "structure": "One Hf lies 1.29 Å along the normal and 0.44 Å sideways from a site of Hf, with 4 S at 2.45 (×2) and 2.50 (×2) Å, 1 W at 2.60 Å and 4 Hf at 3.57 (×2) and 3.83 (×2) Å. From it, that site's other neighbours are 2 S at 4.11 Å. One W lies 0.93 Å along the normal and 0.79 Å sideways from a site of Hf, with 4 S at 2.35 (×2) and 2.44 (×2) Å and 5 Hf at 2.60, 3.21 (×2) and 3.79 (×2) Å. The sheet bends by 0.3 Å across the cell."}, {"higher_by_eV": {"HSE06": 0.3}, "net_spin_μB": 3, "structure": "One Hf lies 1.32 Å along the normal and 0.52 Å sideways from a site of Hf, with 4 S at 2.43 (×2) and 2.51 (×2) Å, 1 W at 2.65 Å and 4 Hf at 3.51 (×2) and 3.96 (×2) Å. From it, that site's other neighbours are 2 S at 4.14 Å. One W lies 0.92 Å along the normal and 0.73 Å sideways from a site of Hf, with 4 S at 2.34 (×2), 2.40 and 2.46 Å and 5 Hf at 2.65, 3.14 (×2) and 3.88 (×2) Å. The sheet bends by 0.3 Å across the cell."}]}, {"charge": 0, "method": "HSE06", "net_spin_μB": 0, "structure": "One Hf lies 1.33 Å along the normal and 0.32 Å sideways from a site of Hf, with 4 S at 2.46 (×2), 2.48 and 2.50 Å, 1 W at 2.64 Å and 6 Hf at 3.62 (×2), 3.81, 3.86 and 4.17 (×2) Å. From it, that site's other neighbours are 2 S at 4.08 and 4.10 Å. One W lies 0.85 Å along the normal and 1.09 Å sideways from a site of Hf, with 5 S at 2.39 (×2), 2.48, 2.56 and 2.77 Å and 5 Hf at 2.64, 2.92, 2.94, 3.81 and 3.87 Å. The sheet bends by 0.2 Å across the cell.", "Bader_charges_e": ["Hf +1.89", "W +0.78"], "one_electron_levels_in_the_gap_eV": {"HSE06": ["0.17: filled, 46% on W, 29% on Hf, 26% on S", "0.96: filled, 40% on S, 31% on W, 29% on Hf", "1.18: filled, 40% on S, 32% on Hf, 28% on W"], "r²SCAN+rVV10 with spin–orbit coupling": ["0.06 (×2): filled", "0.78 (×2): filled", "0.98 (×2): filled"]}, "nearest_atoms": ["Hf -0.50 0.29 1.47", "W 0.73 -0.41 -0.76", "S -1.50 0.86 -0.73", "S 1.93 1.46 -1.62", "S -0.32 -2.40 -1.60", "S -0.15 2.67 1.96", "S -2.37 -1.22 1.96", "S 1.66 -0.97 1.46", "S 3.06 -1.77 -1.39", "Hf 3.43 0.29 0.08", "Hf 1.46 -3.13 0.06", "Hf 1.59 3.19 0.12", "Hf -1.99 -3.01 0.14", "Hf -1.98 3.36 0.26", "Hf -3.90 0.02 0.26", "S -3.82 2.19 1.59"], "next_states_found": [{"higher_by_eV": {"HSE06": 0.25}, "net_spin_μB": 2, "structure": "One Hf lies 1.31 Å along the normal and 0.45 Å sideways from a site of Hf, with 4 S at 2.45 (×2) and 2.54 (×2) Å, 1 W at 2.57 Å and 4 Hf at 3.54 (×2), 3.79 and 3.81 Å. From it, that site's other neighbours are 2 S at 4.12 Å. One W lies 0.88 Å along the normal and 0.73 Å sideways from a site of Hf, with 4 S at 2.35 (×2), 2.43 and 2.49 Å and 5 Hf at 2.57, 3.13 (×2) and 3.73 (×2) Å. The sheet bends by 0.3 Å across the cell."}]}, {"charge": -1, "method": "HSE06", "net_spin_μB": 1, "structure": "One Hf lies 1.33 Å along the normal and 0.36 Å sideways from a site of Hf, with 4 S at 2.46 (×2) and 2.54 (×2) Å, 1 W at 2.58 Å and 4 Hf at 3.58 (×2), 3.78 and 3.82 Å. From it, that site's other neighbours are 2 S at 4.12 and 4.14 Å. One W lies 0.84 Å along the normal and 0.90 Å sideways from a site of Hf, with 4 S at 2.38 (×2), 2.46 and 2.56 Å and 5 Hf at 2.58, 2.96 (×2), 3.70 and 3.75 Å. The sheet bends by 0.3 Å across the cell.", "largest_moments_μB": ["W 0.33", "Hf 0.12", "Hf 0.12", "Hf 0.06", "S 0.06"], "Bader_charges_e": ["Hf +1.81", "W +0.64"], "one_electron_levels_in_the_gap_eV": {"HSE06": ["0.28: up, filled, 45% on W, 34% on Hf, 21% on S", "1.10: up, filled, 38% on S, 32% on Hf, 30% on W", "1.16: up, filled, 36% on S, 33% on Hf, 31% on W", "1.48: up, filled, 38% on S, 34% on Hf, 27% on W", "0.40: down, filled, 46% on W, 35% on Hf, 20% on S", "1.17: down, filled, 39% on S, 37% on Hf, 24% on W", "1.32: down, filled, 39% on W, 34% on S, 28% on Hf"], "r²SCAN+rVV10 with spin–orbit coupling": ["0.17: filled", "0.23: filled", "0.88: filled", "0.92: filled", "1.00: filled", "1.12: filled", "1.29: filled"]}, "charge_correction_eV": 0.4, "nearest_atoms": ["Hf -0.46 0.27 1.45", "W 0.62 -0.35 -0.80", "S -1.60 0.91 -0.73", "S 1.92 1.40 -1.74", "S -0.27 -2.36 -1.72", "S -0.08 2.64 1.95", "S 1.72 -1.01 1.30", "S -2.32 -1.27 1.94", "Hf 3.46 0.15 -0.17", "Hf 1.59 -3.08 -0.17", "S 3.49 -2.02 -1.57", "Hf 1.62 3.10 0.05", "Hf -1.89 -2.99 0.06", "Hf -1.95 3.31 0.29", "Hf -3.85 0.02 0.29", "S -3.80 2.18 1.66"], "next_states_found": [{"higher_by_eV": {"HSE06": 0.28}, "net_spin_μB": 1, "structure": "One Hf lies 1.16 Å along the normal and 0.13 Å sideways from a site of Hf, with 4 S at 2.47, 2.50 (×2) and 2.79 Å, 1 W at 2.58 Å and 6 Hf at 3.50 (×2), 3.79 (×2) and 3.88 (×2) Å. From it, that site's other neighbours are 2 S at 3.98 Å. One W lies 1.33 Å along the normal and 0.70 Å sideways from a site of Hf, with 3 S at 2.34 (×2) and 2.40 Å and 5 Hf at 2.58, 3.08 (×2), 3.79 and 3.81 Å. The sheet bends by 0.2 Å across the cell."}]}, {"charge": -2, "method": "HSE06", "net_spin_μB": 0, "structure": "One Hf lies 1.33 Å along the normal and 0.36 Å sideways from a site of Hf, with 4 S at 2.46 (×2), 2.55 and 2.60 Å, 1 W at 2.54 Å and 4 Hf at 3.55 (×2), 3.75 and 3.79 Å. From it, that site's other neighbours are 2 S at 4.12 Å. One W lies 0.80 Å along the normal and 0.88 Å sideways from a site of Hf, with 4 S at 2.37 (×2), 2.47 and 2.64 Å and 5 Hf at 2.54, 2.88 (×2), 3.64 and 3.69 Å. The sheet bends by 0.3 Å across the cell.", "Bader_charges_e": ["Hf +1.75", "W +0.48"], "one_electron_levels_in_the_gap_eV": {"HSE06": ["0.61: filled, 45% on W, 37% on Hf, 17% on S", "1.21: filled, 39% on Hf, 37% on S, 24% on W", "1.38: filled, 39% on W, 32% on S, 29% on Hf", "1.59: filled, 39% on Hf, 35% on S, 26% on W"], "r²SCAN+rVV10 with spin–orbit coupling": ["0.43 (×2): filled", "0.96 (×2): filled", "1.15 (×2): filled", "1.32 (×2): filled"]}, "charge_correction_eV": 1.77, "nearest_atoms": ["Hf -0.46 0.27 1.43", "W 0.62 -0.35 -0.79", "S -1.68 0.96 -0.75", "S 1.89 1.38 -1.78", "S -0.26 -2.32 -1.76", "S -0.08 2.64 1.94", "S -2.32 -1.26 1.94", "S 1.74 -1.02 1.31", "Hf 3.41 0.06 -0.26", "Hf 1.65 -3.00 -0.27", "Hf 1.62 3.06 0.02", "Hf -1.86 -2.96 0.03", "Hf -1.97 3.28 0.30", "Hf -3.83 0.05 0.30", "S 3.64 -2.11 -1.64", "S -3.83 2.20 1.69"]}], "lowest_neutral_shapes_of_the_search": [{"method": "r²SCAN+rVV10, roughly, in the small cell", "above_the_lowest_eV": 0.0, "net_spin_μB": 0, "structure": "One Hf lies 1.26 Å along the normal and 0.37 Å sideways from a site of Hf, with 4 S at 2.43 (×2) and 2.50 (×2) Å, 1 W at 2.63 Å and 4 Hf at 3.59 (×2) and 3.80 (×2) Å. From it, that site's other neighbours are 2 S at 4.08 Å. One W lies 0.91 Å along the normal and 1.03 Å sideways from a site of Hf, with 5 S at 2.37 (×2), 2.46, 2.55 and 2.96 Å and 5 Hf at 2.63, 2.99 (×2) and 3.79 (×2) Å."}, {"method": "r²SCAN+rVV10, roughly, in the small cell", "above_the_lowest_eV": 0.07, "net_spin_μB": 2, "structure": "One Hf lies 1.29 Å along the normal and 0.47 Å sideways from a site of Hf, with 4 S at 2.43 (×2), 2.52 and 2.55 Å, 1 W at 2.57 Å and 4 Hf at 3.52 (×2) and 3.79 (×2) Å. From it, that site's other neighbours are 2 S at 4.11 Å. One W lies 0.91 Å along the normal and 0.74 Å sideways from a site of Hf, with 4 S at 2.34 (×2), 2.44 and 2.48 Å and 5 Hf at 2.57, 3.13 (×2) and 3.72 (×2) Å. The sheet bends by 0.2 Å across the cell."}, {"method": "r²SCAN+rVV10, roughly, in the small cell", "above_the_lowest_eV": 0.16, "net_spin_μB": 0, "structure": "One Hf lies 1.16 Å along the normal and 0.17 Å sideways from a site of Hf, with 4 S at 2.45, 2.48 (×2) and 3.08 Å, 1 W at 2.54 Å and 6 Hf at 3.52 (×2), 3.80 (×2) and 3.96 (×2) Å. From it, that site's other neighbours are 2 S at 3.88 Å. One W lies 1.35 Å along the normal and 0.50 Å sideways from a site of Hf, with 3 S at 2.30 (×2) and 2.32 Å and 5 Hf at 2.54, 3.30 (×2) and 3.84 (×2) Å."}, {"method": "r²SCAN+rVV10, roughly, in the small cell", "above_the_lowest_eV": 1.92, "net_spin_μB": 0, "structure": "One Hf lies 1.23 Å along the normal and 0.67 Å sideways from a site of Hf, with 5 S at 2.38, 2.42, 2.52, 2.69 and 2.75 Å, 1 W at 2.60 Å and 4 Hf at 3.35, 3.44 and 3.88 (×2) Å. From it, that site's other neighbours are 1 S at 4.83 Å. One W lies 0.71 Å along the normal and 0.97 Å sideways from a site of Hf, with 5 S at 2.33, 2.37, 2.52, 2.57 and 2.70 Å and 4 Hf at 2.60, 2.74, 3.19 and 3.42 Å. Around a taken site of Hf, S–S has closed from 3.63 to 3.01 Å, S–S has closed from 3.56 to 3.11 Å and S–S has closed from 3.63 to 3.16 Å. The sheet bends by 0.2 Å across the cell."}], "the_same_neutral_atoms_as_another_defect": {"lower_by_eV": {"HSE06": 0.27, "r²SCAN+rVV10": 0.35}, "method": "HSE06", "net_spin_μB": 0, "structure": "One W lies 0.68 Å beyond the sheet's outer plane of atoms, in line with a site of S on the sheet's far side along the normal, with 3 S at 2.31 Å and 3 Hf at 2.88 Å."}, "run_times": ["r²SCAN+rVV10 single point in our DFT code (36 atoms): 14 s on 4 vCPUs (AMD EPYC).", "r²SCAN+rVV10 rough relaxations of the search, up to eight in turn, in our DFT code, 20 runs (37 atoms): 48 to 1,227 s each on 4 vCPUs (AMD EPYC 9755).", "relaxations with a learned potential, and not DFT (37 atoms): 9 s on one shared H100.", "r²SCAN+rVV10 single point in our DFT code, 7 runs (108 to 109 atoms): 43 to 255 s each on 16 vCPUs (AMD EPYC, AMD EPYC 9755, Intel Xeon 6975P-C).", "r²SCAN+rVV10 relaxation in our DFT code, 14 runs (109 atoms): 155 to 616 s each on 16 vCPUs (AMD EPYC 9755).", "HSE06 single point in our DFT code (108 atoms): 17 s on one H200.", "HSE06 relaxation in our DFT code, 23 runs (109 atoms): 15 to 42 s each on one H100.", "r²SCAN+rVV10 search for a lower electronic state in our DFT code, 8 runs (109 atoms): 484 to 2,765 s each on 16 vCPUs (AMD EPYC 9755).", "HSE06 search for a lower electronic state in our DFT code, 7 runs (109 atoms): 38 to 85 s each on one H100.", "screened hybrid single point in our DFT code (108 atoms): 38 s on one H200.", "screened hybrid single point with a search for a lower electronic state in our DFT code, 5 runs (109 atoms): 51 to 113 s each on one H100.", "rev-vdW-DF2 single point in our DFT code (108 atoms): 30 s on 16 vCPUs (AMD EPYC).", "rev-vdW-DF2 relaxation with a search for a lower electronic state in our DFT code, 5 runs (109 atoms): 125 to 650 s each on 16 vCPUs (AMD EPYC 9755).", "r²SCAN+rVV10 spin–orbit single point in our DFT code (108 atoms): 22 s on one H100.", "r²SCAN+rVV10 spin–orbit single point with a search for a lower electronic state in our DFT code, 5 runs (109 atoms): 21 to 43 s each on one H100."]}